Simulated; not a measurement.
{"material": "amorphous La₀.₆Ca₀.₄O₁.₃ on GaN", "family": "amorphous insulators on GaN and silicon carbide", "design": {"channel": "GaN", "host": "La", "guest": "Ca", "share": 0.4, "nitrogen": 0}, "what": "one cell of amorphous La₀.₆Ca₀.₄O₁.₃", "formula": "Ca17La26O56", "method": "Quenched from the melt with the learned potential PET-MAD, which also gave the vibrations, and relaxed with its cell in r²SCAN (our DFT code). The gap with vibrations is from one snapshot, so its difference from the gap at rest is noisy. A gap is at Γ. It passes over one filled level for every 20 anions, and up to as many empty ones that are spread over fewer than ten atoms. The optical permittivity is from r²SCAN in VASP.", "check_against_measurements": {"summary": "Barriers for holes were compared with 18 photoemission values from three groups, mostly of simple oxides on GaN. A change of insulator within one group's values was 0.63 eV off, against 1.03 eV for predicting no change, but among the metal oxides alone it was hardly better than predicting no change. Barriers for electrons failed the same check (1.6 eV off, no better than no change), and oxynitrides, the interface's own dipole and the other properties are unchecked.", "properties": {"barrier for holes": {"bar": "missed, with an error in a change of 0.63 eV, where 0.5 was allowed and predicting no change gives 1.03", "least_change_taken_as_resolved": "0.65 eV"}}, "failed": {"barrier for electrons": "an error in a change of 1.63 eV, against a bar of 0.50 and 1.60 for predicting no change"}}, "known_limit": "Against 12 measured cases on GaN and SiC, ten of this method's conduction edges were within about 0.8 eV, as often high as low. MgO's was about 3 eV too low, and that of an oxide of Al and Ti 1.5 eV too high. So a change in the barrier for electrons between insulators was no better than predicting none.", "caveats": ["By our own rule, a cell is partly crystallised if its cations' strongest Bragg peak is over half a perfect crystal's. Glassy ones have 0.15 to 0.4 of it, and some lie between.", "The hybrid's gaps of these glasses can miss those of real films by about 2 eV either way. Silica's is 9.9 eV against a measured 8.9 (Afanas'ev and Stesmans, 2000), and MgO's barriers on GaN are 2.3 eV for holes and 0.1 for electrons, against a measured 1.2 and 2.8 (Supardan and colleagues, 2019)."], "quench_ps": 13.8, "partly_crystallised": false, "density_g_cm3": 4.707, "optical_permittivity_zz": 3.747, "gap_ev": {"r2scan": 3.388, "hse06": 4.342, "dielectric_dependent_pbe0": 5.215, "dielectric_dependent_pbe0_with_vibrations": 5.051}, "cations": {"Ca": {"anions_around": 4.824, "median_bond_angstrom": 2.321}, "La": {"anions_around": 5.846, "median_bond_angstrom": 2.423}}, "largest_force_left_ev_angstrom": 0.019, "structure_from_learned_potential": {"lattice_angstrom": [[12.241, 0.0, 0.0], [0.0, 12.241, 0.0], [0.0, 0.0, 12.241]], "sites_fractional": [["O", 0.1216, 0.2031, 0.2491], ["Ca", 0.4328, 0.054, 0.8831], ["Ca", 0.2981, 0.8606, 0.3987], ["O", 0.8746, 0.5868, 0.0912], ["O", 0.3139, 0.6585, 0.9518], ["La", 0.7471, 0.1435, 0.0717], ["O", 0.7473, 0.6494, 0.7722], ["Ca", 0.9073, 0.1238, 0.7841], ["La", 0.9668, 0.522, 0.2512], ["O", 0.7363, 0.4426, 0.9127], ["La", 0.0715, 0.3648, 0.4727], ["O", 0.2815, 0.1689, 0.036], ["O", 0.9728, 0.5103, 0.8633], ["O", 0.0753, 0.842, 0.6785], ["O", 0.4467, 0.7121, 0.6711], ["La", 0.2689, 0.8016, 0.0853], ["O", 0.8147, 0.2255, 0.9133], ["O", 0.8284, 0.9593, 0.8418], ["La", 0.9264, 0.9224, 0.0115], ["O", 0.3922, 0.5379, 0.4058], ["O", 0.9539, 0.6838, 0.3584], ["Ca", 0.6193, 0.1241, 0.3733], ["O", 0.0849, 0.0667, 0.7961], ["O", 0.3706, 0.4064, 0.0352], ["La", 0.4673, 0.5686, 0.0757], ["O", 0.7244, 0.1751, 0.7069], ["O", 0.7052, 0.7869, 0.383], ["O", 0.2113, 0.7081, 0.4442], ["La", 0.5437, 0.6454, 0.3243], ["La", 0.5696, 0.8183, 0.5471], ["Ca", 0.1423, 0.8946, 0.8491], ["La", 0.7111, 0.3784, 0.2717], ["O", 0.7572, 0.556, 0.318], ["O", 0.8922, 0.0666, 0.5991], ["O", 0.9403, 0.0908, 0.1032], ["O", 0.4533, 0.7781, 0.4191], ["O", 0.5956, 0.0133, 0.525], ["Ca", 0.2455, 0.6048, 0.2975], ["O", 0.6091, 0.6209, 0.5209], ["O", 0.222, 0.9456, 0.2512], ["O", 0.7016, 0.4021, 0.6692], ["La", 0.3255, 0.604, 0.5625], ["Ca", 0.1471, 0.0682, 0.1213], ["O", 0.0572, 0.4389, 0.0914], ["La", 0.8294, 0.9506, 0.4497], ["La", 0.6545, 0.2925, 0.8271], ["Ca", 0.3296, 0.4808, 0.8693], ["O", 0.0155, 0.9092, 0.4432], ["La", 0.9064, 0.3823, 0.9878], ["La", 0.8996, 0.7751, 0.7418], ["O", 0.3846, 0.2219, 0.503], ["Ca", 0.3108, 0.3156, 0.6566], ["O", 0.9878, 0.7715, 0.9069], ["O", 0.1968, 0.4626, 0.5829], ["La", 0.4552, 0.2473, 0.1007], ["La", 0.2547, 0.1336, 0.3788], ["O", 0.6385, 0.2987, 0.4294], ["O", 0.3597, 0.1595, 0.7573], ["O", 0.2783, 0.996, 0.5174], ["O", 0.2068, 0.3609, 0.8117], ["La", 0.4422, 0.772, 0.8431], ["Ca", 0.4222, 0.0704, 0.6081], ["O", 0.4142, 0.4643, 0.699], ["La", 0.0453, 0.8324, 0.2655], ["O", 0.8003, 0.1181, 0.3706], ["Ca", 0.0405, 0.6211, 0.002], ["O", 0.3567, 0.264, 0.2676], ["La", 0.7294, 0.6206, 0.9601], ["Ca", 0.9365, 0.1969, 0.2637], ["La", 0.7952, 0.6431, 0.4811], ["Ca", 0.0822, 0.4551, 0.728], ["Ca", 0.0544, 0.7374, 0.5228], ["Ca", 0.7785, 0.7168, 0.2194], ["O", 0.77, 0.841, 0.6027], ["O", 0.5392, 0.6065, 0.8935], ["O", 0.6145, 0.1956, 0.2002], ["La", 0.0881, 0.0205, 0.5968], ["Ca", 0.2127, 0.1889, 0.8625], ["O", 0.3239, 0.901, 0.918], ["O", 0.5194, 0.9417, 0.7606], ["La", 0.2031, 0.3465, 0.1571], ["O", 0.8255, 0.2988, 0.1435], ["O", 0.5727, 0.1668, 0.96], ["O", 0.1283, 0.6872, 0.1683], ["O", 0.1306, 0.1932, 0.5048], ["Ca", 0.8492, 0.4953, 0.7268], ["La", 0.4552, 0.3613, 0.3971], ["O", 0.6274, 0.6694, 0.1217], ["O", 0.1122, 0.9086, 0.04], ["O", 0.8827, 0.8583, 0.1804], ["La", 0.5826, 0.5529, 0.6989], ["O", 0.9055, 0.3596, 0.3704], ["O", 0.9379, 0.6248, 0.6168], ["La", 0.6946, 0.9928, 0.7085], ["La", 0.7975, 0.2626, 0.549], ["O", 0.9485, 0.3556, 0.6334], ["O", 0.5351, 0.449, 0.2306], ["O", 0.3813, 0.6843, 0.1977], ["O", 0.1428, 0.4524, 0.3092]]}, "structure_after_r2scan": {"lattice_angstrom": [[12.316, -0.359, 0.158], [-0.359, 12.29, 0.099], [0.158, 0.099, 12.107]], "sites_fractional": [["O", 0.1178, 0.1988, 0.2714], ["Ca", 0.4432, 0.0571, 0.8757], ["Ca", 0.2909, 0.8603, 0.4091], ["O", 0.86, 0.5428, 0.1187], ["O", 0.2339, 0.708, 0.9206], ["La", 0.7377, 0.1304, 0.0468], ["O", 0.7409, 0.6577, 0.78], ["Ca", 0.9133, 0.1264, 0.7868], ["La", 0.0002, 0.5288, 0.2504], ["O", 0.7433, 0.4538, 0.906], ["La", 0.0808, 0.3512, 0.4654], ["O", 0.2728, 0.1751, 0.0474], ["O", 0.985, 0.5149, 0.8585], ["O", 0.081, 0.8313, 0.6921], ["O", 0.416, 0.7171, 0.6738], ["La", 0.2733, 0.8173, 0.0968], ["O", 0.8252, 0.24, 0.9002], ["O", 0.7973, 0.9962, 0.8823], ["La", 0.9263, 0.9299, 0.0159], ["O", 0.4098, 0.5396, 0.3796], ["O", 0.9388, 0.6797, 0.3579], ["Ca", 0.6345, 0.118, 0.3643], ["O", 0.0803, 0.0482, 0.8127], ["O", 0.3642, 0.4091, 0.0368], ["La", 0.488, 0.5533, 0.0791], ["O", 0.7444, 0.1865, 0.6878], ["O", 0.7073, 0.7942, 0.384], ["O", 0.2152, 0.6941, 0.4447], ["La", 0.5454, 0.6789, 0.3183], ["La", 0.5512, 0.8309, 0.5593], ["Ca", 0.155, 0.878, 0.8613], ["La", 0.7291, 0.4049, 0.2434], ["O", 0.7039, 0.5643, 0.3375], ["O", 0.8998, 0.0058, 0.6393], ["O", 0.9577, 0.0944, 0.0998], ["O", 0.4523, 0.8027, 0.408], ["O", 0.6, 0.022, 0.5292], ["Ca", 0.2618, 0.6044, 0.2908], ["O", 0.5785, 0.6378, 0.5363], ["O", 0.226, 0.9398, 0.2536], ["O", 0.7056, 0.4286, 0.6501], ["La", 0.338, 0.5893, 0.5526], ["Ca", 0.1433, 0.066, 0.1332], ["O", 0.0714, 0.4458, 0.0846], ["La", 0.8351, 0.945, 0.4586], ["La", 0.6734, 0.302, 0.8155], ["Ca", 0.3308, 0.4647, 0.8638], ["O", 0.0237, 0.9008, 0.4537], ["La", 0.9112, 0.3875, 0.9924], ["La", 0.8893, 0.7987, 0.7368], ["O", 0.3967, 0.226, 0.4981], ["Ca", 0.3025, 0.3005, 0.6479], ["O", 0.9273, 0.7528, 0.9262], ["O", 0.1978, 0.4529, 0.5791], ["La", 0.4631, 0.2398, 0.1031], ["La", 0.259, 0.1358, 0.3861], ["O", 0.6502, 0.3002, 0.3975], ["O", 0.3562, 0.152, 0.7549], ["O", 0.2827, 0.9955, 0.5234], ["O", 0.2028, 0.3415, 0.812], ["La", 0.4111, 0.7703, 0.8454], ["Ca", 0.429, 0.0755, 0.6043], ["O", 0.4139, 0.4557, 0.6899], ["La", 0.0446, 0.8298, 0.2702], ["O", 0.8153, 0.1162, 0.3912], ["Ca", 0.0688, 0.6296, 0.9832], ["O", 0.3587, 0.2643, 0.2671], ["La", 0.7662, 0.6327, 0.9672], ["Ca", 0.9301, 0.1965, 0.2564], ["La", 0.7699, 0.649, 0.4939], ["Ca", 0.0855, 0.4359, 0.7291], ["Ca", 0.0594, 0.7288, 0.5304], ["Ca", 0.7905, 0.7079, 0.2317], ["O", 0.7416, 0.8386, 0.6113], ["O", 0.4841, 0.597, 0.891], ["O", 0.5979, 0.1359, 0.1817], ["La", 0.0978, 0.0085, 0.6133], ["Ca", 0.2129, 0.173, 0.8704], ["O", 0.3331, 0.9182, 0.9358], ["O", 0.5134, 0.9398, 0.7528], ["La", 0.2085, 0.3392, 0.151], ["O", 0.8167, 0.2788, 0.1359], ["O", 0.5782, 0.1786, 0.9417], ["O", 0.1293, 0.6836, 0.1795], ["O", 0.152, 0.1953, 0.534], ["Ca", 0.8542, 0.5133, 0.7294], ["La", 0.4739, 0.3628, 0.3838], ["O", 0.6461, 0.6688, 0.1165], ["O", 0.1079, 0.8988, 0.0484], ["O", 0.8867, 0.8603, 0.1894], ["La", 0.5761, 0.5602, 0.7123], ["O", 0.9107, 0.3696, 0.3592], ["O", 0.9158, 0.6537, 0.6186], ["La", 0.6957, 0.004, 0.7121], ["La", 0.7917, 0.2968, 0.5297], ["O", 0.9502, 0.3706, 0.6193], ["O", 0.5498, 0.4005, 0.186], ["O", 0.3909, 0.684, 0.1703], ["O", 0.1599, 0.4486, 0.3072]]}, "run_times": ["r²SCAN and HSE06 on the channel's crystal in our DFT code (4 atoms): 11 s on 16 vCPUs (Intel Xeon).", "melt, quench and vibrations of the glass with PET-MAD, 6 runs (99 atoms): 762 to 4,415 s each on 4 vCPUs (AMD EPYC, Intel Xeon).", "r²SCAN relaxation of the glass in our DFT code, 6 runs (99 atoms): 246 to 858 s each on 16 vCPUs (AMD EPYC, Intel Xeon).", "levels of the glass in our DFT code, once with HSE06 and twice with dielectric-dependent PBE0, 6 runs (99 atoms): 327 to 1,084 s each on 16 vCPUs (AMD EPYC, Intel Xeon).", "melt and quench of the insulator on the channel with PET-MAD, 10 runs (276 atoms): 715 to 1,442 s each on 16 vCPUs (AMD EPYC, Intel Xeon).", "r²SCAN relaxation of the stack in our DFT code, 10 runs (366 atoms): 566 to 914 s each on 16 vCPUs (AMD EPYC, Intel Xeon)."]}